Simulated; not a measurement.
{"formula": "Sr2PdF6", "space_group": "Cmce", "property": "Seebeck coefficient against doping and temperature", "of": {"carriers": "holes"}, "method": {"name": "Boltzmann equation at a constant relaxation time, on r²SCAN's bands with spin–orbit coupling", "program": "The DFT code and BoltzTraP2 26.3.1", "known_error": "In our only tests with gaps over 1 eV in r²SCAN, on three oxides and TiCoSb, whose gaps reach 2.2 eV, it fell short of all 14 measured coefficients, typically by a third. Our checks add no k-points between the lines that a note describes, so a value can occasionally be off by several times what they show, above all where many bands cross near an edge, as in a supercell."}, "notes": ["Each mass is that of one parabolic band with as many holes and the same conductivity or Seebeck coefficient.", "While one sign of carrier conducts, the coefficient depends on how the relaxation time changes with energy, and not on its length. The second set of values has scattering in proportion to the density of states, which in doped crystals missed measurements by more, nearly always falling short, and sometimes had the wrong sign.", "Doping only moves the Fermi level in the static crystal's bands, which is crude at 10²¹ per cm³. Phonon drag and polarons are left out, and whether the crystal can be so doped or so heated isn't calculated.", "The remaining notes are on the crystal's structure and ground state.", "In our tests on compounds of Rh, Ir, Pd, Pt or Au with oxygen or a halogen, the gap in r²SCAN was typically 30 to 50% narrower than HSE06's, which may itself be too wide."], "caution": "Some of these results are doubtful; see the notes after them.", "values": {"net_doping_per_cm3": [1e+18, 1e+19, 1e+20, 1e+21], "seebeck_coefficient_microvolt_per_K": {"300 K": [823, 624, 426, 222], "600 K": [825, 626, 427, 223], "900 K": [824, 629, 430, 226]}, "seebeck_coefficient_with_scattering_by_density_of_states_microvolt_per_K": {"300 K": [816, 617, 418, 215], "600 K": [822, 623, 424, 220], "900 K": [822, 628, 429, 225]}, "seebeck_coefficient_by_axis_microvolt_per_K": {"a": {"300 K": [832, 633, 434, 230], "600 K": [828, 630, 431, 227], "900 K": [812, 630, 431, 227]}, "b": {"300 K": [823, 625, 426, 222], "600 K": [825, 626, 427, 223], "900 K": [825, 629, 430, 226]}, "c": {"300 K": [822, 624, 425, 221], "600 K": [824, 626, 427, 223], "900 K": [824, 628, 430, 226]}}, "conductivity_over_relaxation_time_1e18_per_ohm_m_s": {"300 K": [0.00043, 0.0043, 0.042, 0.4], "600 K": [0.00022, 0.0022, 0.022, 0.21], "900 K": [0.00015, 0.0015, 0.015, 0.14]}, "conductivity_over_relaxation_time_by_axis_1e18_per_ohm_m_s": {"a": {"300 K": [2.9e-05, 0.00029, 0.0028, 0.027], "600 K": [1.6e-05, 0.00016, 0.0016, 0.015], "900 K": [1.1e-05, 0.00011, 0.0011, 0.0099]}, "b": {"300 K": [0.00062, 0.0062, 0.062, 0.58], "600 K": [0.00032, 0.0032, 0.032, 0.3], "900 K": [0.00022, 0.0022, 0.022, 0.2]}, "c": {"300 K": [0.00063, 0.0063, 0.062, 0.59], "600 K": [0.00033, 0.0033, 0.032, 0.3], "900 K": [0.00022, 0.0022, 0.022, 0.2]}}, "undoped_seebeck_coefficient_microvolt_per_K": {"900 K": -214}, "undoped_seebeck_coefficient_with_scattering_by_density_of_states_microvolt_per_K": {"900 K": -434}, "undoped_seebeck_coefficient_by_axis_microvolt_per_K": {"a": {"900 K": null}, "b": {"900 K": -94}, "c": {"900 K": -183}}, "undoped_conductivity_over_relaxation_time_1e18_per_ohm_m_s": {"900 K": 1e-05}, "undoped_conductivity_over_relaxation_time_by_axis_1e18_per_ohm_m_s": {"a": {"900 K": null}, "b": {"900 K": 1.3e-05}, "c": {"900 K": 1.5e-05}}, "undoped_carriers_of_each_sign_per_cm3": {"900 K": 2.9e+16}, "fermi_level_below_the_valence_band_top_eV": {"300 K": [-0.22, -0.16, -0.1, -0.04], "600 K": [-0.47, -0.35, -0.23, -0.11], "900 K": [-0.71, -0.54, -0.36, -0.17]}, "conductivity_mass_in_electron_masses": {"300 K": [66, 66, 67, 71], "600 K": [130, 130, 130, 140], "900 K": [190, 190, 190, 200]}, "seebeck_mass_in_electron_masses": {"300 K": [13, 13, 13, 12], "600 K": [6.5, 6.5, 6.4, 5.9], "900 K": [4.4, 4.4, 4.4, 4.0]}, "highest_power_factor_over_relaxation_time_1e10_W_per_m_K2_s": {"300 K": 2.0, "600 K": 1.0, "900 K": 0.71}, "doping_at_that_power_factor_per_cm3": {"300 K": 1e+21, "600 K": 1e+21, "900 K": 1e+21}, "seebeck_coefficient_at_that_power_factor_microvolt_per_K": {"300 K": 222, "600 K": 223, "900 K": 226}, "gap_of_these_bands_eV": 1.97}, "structure": {"cell": {"a": 16.567, "b": 5.811, "c": 5.806}, "sites": [["Sr", "8d", 0.3362, 0, 0], ["Pd", "4a", 0, 0, 0], ["F", "8e", 0.25, 0.2417, 0.25], ["F", "16g", 0.0861, 0.1673, 0.8322]], "relaxed_in": "r²SCAN", "starting_structure": "a guess, made by putting other elements into another crystal's structure, and relaxing or resizing it with learned potentials"}, "ground_state": {"method": "r²SCAN", "program": "dft", "energy_above_hull_meV_per_atom": 1, "magnetic_order": "none"}, "notes_on_the_results": {"notes": ["The holes are so heavy that they may hop rather than move in bands, which the calculation assumes.", "The bands have a gap of 1.97 eV, against a gap of 2.02 eV without spin–orbit coupling.", "Within 0.3 eV of their top, the valence bands have maxima at the zone-boundary point k = (1, 0, 0) (one valley), at the zone-boundary point k = (0.5, 0.5, 0.5) (one valley, 0.01 eV lower) and at Γ (one valley, 0.01 eV lower). Here k is in the reciprocal axes of the conventional cell. Valleys with a barrier of under 15 meV between them count as one. Where two bands cross, the interpolation can make the crossing look like a valley.", "The sums count the calculated bands' states within 1.2 eV of the band edges, with BoltzTraP2's limit on the Fermi function's argument (fd._FD_XMAX) set to 60. For the second set, our script finds the mean squared velocity at each energy in bins of 0.005 meV, on up to eight randomly shifted k-meshes.", "BoltzTraP2 interpolated the bands from 123 k-points that symmetry leaves distinct, and misses further points near the edges by about 1 meV. The crystal's lattice planes lie up to 8.3 Å apart, so each k-point near a band edge was put on a line of 16 across the zone, at right angles to those planes. As a check, the sums were repeated with lines of half as many, and with a Fourier series that is smoother from one line to the next, each time with other random shifts. That changes the given tables of Seebeck coefficients and conductivities by 5% or less, with a coefficient's size taken as at least 86 μV/K and at most 500. Any that it changes by over 5%, or doesn't give, is null, as is an axis's coefficient wherever its conductivity is. So is any mass or power factor that rests on one, or itself changes by over 10%, or whose best doping isn't settled.", "The undoped values hang on the gap, and the coefficient above all on the assumption that electrons and holes have the same relaxation time. At 900 K they hold only for a perfect crystal, since a real one's defects can outnumber so few carriers. At 300 and 600 K so few carriers cross the gap that they aren't given.", "The values without an axis are for grains of all orientations side by side. It can conduct under 5% as well along a as it does at best, so the coefficient there is of little use.", "The highest power factor is sought among the dopings of 10¹⁷ to 10²¹ per cm³ that give the coefficient the carriers' own sign, and leave the Fermi level within 0.5 eV of the gap. At 300, 600 and 900 K it is still rising at one of those limits."]}, "run_times": {"this_property": ["r²SCAN+SOC single point with band energies, 2 runs (18 atoms, 36 k-points): 31 s (bands at 40 k-points) and 33 s (bands at 36 k-points) on 16 vCPUs (Intel Xeon).", "r²SCAN+SOC single point with band energies (18 atoms, 36 k-points, bands at 93 k-points): 36 s on 16 vCPUs (Intel Xeon).", "BoltzTraP2, band interpolation and Boltzmann transport, 3 runs (18 atoms, 10 bands): from 24 s (69 irreducible k-points) to 25 s (123 irreducible k-points) on 4 vCPUs (Intel Xeon), summing to 73 s.", "BoltzTraP2, band interpolation and search for valleys (18 atoms, 10 bands, 36 irreducible k-points): 2 s on 4 vCPUs (AMD EPYC).", "Together these used 32 vCPU-minutes."]}}